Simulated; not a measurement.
{"formula": "C16H16N2O2S2", "space_group": "C2/c", "property": "spin–orbit splittings at the band edges", "method": {"name": "r²SCAN with spin–orbit coupling", "program": "dft", "known_error": "In our tests on 11 semiconductors with no atom heavier than tellurium, r²SCAN's split-off energies were typically 5% under the measured ones (in Carrier and Wei, arXiv:cond-mat/0403409), while its gaps are usually too narrow, and its spin splittings have had only one test against measurement (Sakano et al., arXiv:1205.3005)."}, "notes": ["The bands, and so the gap, were made self-consistent with spin–orbit coupling, with no atom moved.", "The crystal has an inversion, which with time reversal keeps every level twofold, so no band's spins are split.", "Coordinates of k are in the reciprocal axes of the conventional cell.", "The remaining notes are on the crystal's structure and ground state.", "In a crystal of molecules, the gap in r²SCAN+rVV10 was typically 35 to 45% narrower than by G₀W₀ in our tests."], "structure": {"cell": {"a": 15.306, "b": 9.426, "c": 11.113, "beta": 107.65}, "sites": [["C", "8f", 0.0413, 0.1321, 0.1165], ["C", "8f", 0.1095, 0.2653, 0.9816], ["C", "8f", 0.1314, 0.4493, 0.2849], ["C", "8f", 0.1556, 0.4419, 0.7167], ["C", "8f", 0.1917, 0.4066, 0.4002], ["C", "8f", 0.1988, 0.0788, 0.1222], ["C", "8f", 0.2229, 0.0293, 0.5531], ["C", "8f", 0.2405, 0.3762, 0.7634], ["H", "8f", 0.0386, 0.2844, 0.9268], ["H", "8f", 0.066, 0.3961, 0.2482], ["H", "8f", 0.1087, 0.407, 0.6273], ["H", "8f", 0.1486, 0.2333, 0.9189], ["H", "8f", 0.1395, 0.3623, 0.031], ["H", "8f", 0.1745, 0.0622, 0.4644], ["H", "8f", 0.1714, 0.3223, 0.4524], ["H", "8f", 0.2399, 0.21, 0.2875], ["O", "8f", 0.0287, 0.202, 0.4128], ["N", "8f", 0.1129, 0.1506, 0.0714], ["S", "8f", 0.0602, 0.0155, 0.7299]], "relaxed_in": "r²SCAN+rVV10", "starting_structure": "a measured one from the Crystallography Open Database"}, "values": {"r²SCAN_gap_without_the_coupling_eV": 3.94, "r²SCAN_gap_with_the_coupling_eV": 3.94, "valence_top_at": "near k = (0.08, 0.5, 0.04)", "conduction_bottom_at": "near k = (0.5, 0, 0.17)", "valence_spin_splitting_meV": 0, "valence_spin_splitting_coefficient_α_eV_Å": 0, "conduction_spin_splitting_meV": 0, "conduction_spin_splitting_coefficient_α_eV_Å": 0}, "ground_state": {"method": "r²SCAN+rVV10", "program": "dft", "energy_above_hull_meV_per_atom": 189, "magnetic_order": "none"}, "notes_on_the_results": {"notes": ["Without the coupling, neither edge is a threefold level that lies clear of the other bands, so no split-off energy is given.", "The remaining notes are on the crystal's structure and ground state.", "Its volume ends 8% smaller than in the measured structure from which it began. The calculation leaves out thermal and zero-point expansion."]}, "run_times": {"this_property": ["r²SCAN single point, 2 runs (76 atoms): 8 s (18 k-points) and 58 s (72 k-points) on 16 vCPUs.", "r²SCAN single point with band energies, 2 runs (76 atoms, 18 k-points): 32 s (bands at 53 k-points) and 39 s (bands at 52 k-points) on 16 vCPUs.", "r²SCAN+SOC single point with band energies (76 atoms, 18 k-points, with a search for the band edges over many further k-points): 41 s on 16 vCPUs (Intel Xeon).", "Together these used 47 vCPU-minutes."]}}